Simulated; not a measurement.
{"formula": "NH4Zr2(PO4)3", "space_group": "R3c", "property": "Bader charges", "method": {"name": "r²SCAN, with Bader's analysis of the density", "program": "our DFT code", "known_error": "In our tests on over 100 crystals, our DFT code's and VASP's mean charges of an element differed by 0.01 e in the median, and by about 0.3 e at most, in perchlorates, where our DFT code's match a calculation with all the electrons."}, "notes": ["A Bader charge is not an oxidation state: in a salt it's usually smaller, and in an alloy it also counts how the atoms share the space.", "Our own script averages the atoms' charges, and gives any maximum of the density on a bond between two like atoms of a non-metal or metalloid to those atoms.", "The remaining notes are on the crystal's structure and ground state.", "The gap in r²SCAN is typically 20 to 30% too narrow, by our tests."], "structure": {"cell": {"a": 8.699, "c": 24.549}, "sites": [["N", "6a", 0, 0, 0.001], ["H", "6a", 0, 0, 0.0425], ["H", "18b", 0.0662, 0.1266, 0.4862], ["Zr", "6a", 0, 0, 0.1561], ["Zr", "6a", 0, 0, 0.3536], ["P", "18b", 0.0026, 0.2863, 0.2542], ["O", "18b", 0.026, 0.2029, 0.9047], ["O", "18b", 0.057, 0.2147, 0.2055], ["O", "18b", 0.16, 0.4664, 0.2705], ["O", "18b", 0.1723, 0.4523, 0.9702]], "relaxed_in": "r²SCAN", "starting_structure": "a calculated one from the Materials Project"}, "values": {"mean_charges_e": {"N": -1.12, "H": 0.5, "Zr": 2.83, "P": 3.91, "O": -1.52}, "mean_basin_volumes_Å3": {"N": 15.1, "H": 3.0, "Zr": 10.0, "P": 2.8, "O": 17.0}}, "ground_state": {"method": "r²SCAN", "program": "our DFT code", "energy_above_hull_meV_per_atom": 0, "magnetic_order": "none"}, "notes_on_the_results": {"notes": ["The basins leave out 3% of the cell, where the density is under 0.001 electrons per bohr³."]}, "run_times": {"this_property": ["Our DFT code, r²SCAN single point with Bader charges (44 atoms, 108 k-points): 38 s on 16 vCPUs (Intel Xeon)."]}}